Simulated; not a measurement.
{"formula": "K2CeU2Se6", "space_group": "C2/m", "property": "band gap", "method": {"name": "HSE06, without phonons or spin–orbit coupling", "program": "dft", "known_error": "We have no test on such magnets, and in our tests on four magnetic dioxides of actinides HSE06 missed the measured gap by 0.3 eV on average."}, "notes": ["The least direct gap is taken within one spin.", "Spin–orbit coupling, which is left out, splits a partly filled f shell, and may change this gap markedly.", "Coordinates of k are in the reciprocal axes of the conventional cell.", "The remaining notes are on the crystal's structure and ground state.", "r²SCAN leaves the 4f electron of trivalent Ce at the Fermi level, which can make an insulator a metal. A partly filled 4f shell has several states in r²SCAN, and a calculation can end in one that is up to 0.1 eV per atom above the lowest.", "A partly filled 5f shell has several states in r²SCAN, and a calculation can end in one that is up to 0.1 eV per atom above the lowest, with another gap and another ranking of the magnetic orders.", "The ground state's moments on uranium are the spins alone, without the orbital moments that spin–orbit coupling brings. The real moments on uranium, and their order, may be quite different, or they may vanish.", "r²SCAN puts the filled 5f levels of uranium too high and the empty ones too low, so the real gap may be much wider than r²SCAN's.", "r²SCAN+rVV10 can choose the wrong magnetic order, or give one to a crystal that really has none."], "caution": "The crystal's structure or ground state is in some doubt; see the notes after the results.", "values": {"band_gap_eV": 0.37, "gap_type": "indirect", "valence_top_at": "zone-boundary point k = (0.5, 0.5, 0)", "conduction_bottom_at": "zone-boundary point k = (0, 1, 0.5)", "least_direct_gap_eV": 0.45, "least_direct_gap_at": "zone-boundary point k = (0.5, 0.5, −0.5)", "band_gap_with_spin_orbit_eV": null}, "structure": {"cell": {"a": 7.365, "b": 12.881, "c": 7.978, "beta": 107.64}, "sites": [["K", "4g", 0, 0.1647, 0], ["Ce", "2c", 0, 0, 0.5], ["U", "4h", 0, 0.3343, 0.5], ["Se", "4i", 0.2728, 0, 0.2912], ["Se", "8j", 0.2383, 0.1716, 0.7061]], "relaxed_in": "r²SCAN+rVV10", "starting_structure": "a calculated one from the Alexandria database"}, "ground_state": {"method": "r²SCAN+rVV10", "program": "dft", "energy_above_hull_meV_per_atom": 23, "band_gap_eV": 0.09, "band_gap_with_spin_orbit_eV": 0.07, "magnetic_order": "ferromagnetic", "kind_of_order_is_decided_in_this_method": false}, "notes_on_the_results": {"notes": ["Both edges belong to the majority spin.", "HSE06 with spin–orbit coupling isn't set up here for magnets. The change that the coupling makes in r²SCAN+rVV10 would leave a gap of 0.35 eV, but what it does to this partly filled shell there needn't hold in HSE06.", "The remaining notes are on the crystal's structure and ground state.", "The magnetic order is undecided, since an order that lay near or below parallel spins in rougher runs has no final run on this structure.", "A distortion to a lower symmetry strains the crystal by up to 0.4% and shifts atoms by up to 0.02 Å, which is averaged out in the structure that is given."]}, "run_times": {"this_property": ["HSE06 single point with band energies, with its SCF unconverged (11 atoms, 3×3×3 k-mesh, bands at 9 k-points, spin-polarised): 2.0 min on 16 vCPUs (Intel Xeon).", "HSE06 single point with band energies, 3 runs (11 atoms, 3×3×3 k-mesh, spin-polarised): from 9.7 min to 38 min (both of those: bands at 9 k-points) on 16 vCPUs, summing to 83 min.", "PBEsol+U single point, 2 runs (11 atoms, 8 k-points, spin-polarised): 52 s to 5.1 min each on 4 vCPUs (Intel Xeon).", "PBEsol+U search for the lowest filling of the orbitals (11 atoms, 8 k-points, spin-polarised, light settings): 5.2 min on 4 vCPUs (Intel Xeon).", "Together these used 23 vCPU-hours."]}}